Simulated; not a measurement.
{"formula": "CsBaRhO3", "space_group": "C2/m", "property": "magnetic ground state among collinear orders", "method": {"name": "r²SCAN", "program": "dft", "known_error": "On insulators without a U in our tests, it told rightly whether a magnet has a net moment or is an antiferromagnet in 124 of 135, missed measured ordered moments by 0.4 μB on average, and gave an order to 9 of 22 that really have none. Its competing phases and elements may have used any of our builds. Put on one zero, their energies agreed within 0.13 meV per atom in nine of ten, but about one magnetic run in fifty ended in another state."}, "notes": ["The moments are spins alone, and a site's is that within a sphere whose radius is about 0.4 of its atom's shortest bond. That holds only a third to three quarters of a 4d or 5d ion's spin.", "A label such as O2 counts that element's sites, in the structure's order."], "caution": "Some of these results are doubtful; see the notes after them.", "values": {"magnetic_order": "antiferromagnetic", "kind_of_order_is_decided_in_this_method": true, "net_moment_μB_per_formula_unit": 0.0, "site_moments_μB": {"Rh": [0.96, -0.96], "O2": [0.27, -0.27], "O3": [0.3, -0.3]}, "list_of_orders": [{"order": "the ground state's order (spins opposed in none of the Rh–Rh pairs at 3.84 Å, all at 4.11 Å, all at 4.72 Å and half at 7.10 Å)", "energy_meV_per_magnetic_atom": -17.9}, {"order": "spins opposed in none of the Rh–Rh pairs at 3.84 Å, all at 4.11 Å, none at 4.72 Å and half at 7.10 Å", "energy_meV_per_magnetic_atom": -17.3}, {"order": "spins opposed in all of the Rh–Rh pairs at 3.84 Å, all at 4.11 Å, all at 4.72 Å and half at 7.10 Å", "energy_meV_per_magnetic_atom": -17.2}, {"order": "spins opposed in all of the Rh–Rh pairs at 3.84 Å, all at 4.11 Å, none at 4.72 Å and half at 7.10 Å", "energy_meV_per_magnetic_atom": -16.8}, {"order": "parallel spins", "energy_meV_per_magnetic_atom": 0}]}, "structure": {"cell": {"a": 14.11, "b": 4.098, "c": 8.541, "beta": 106.62}, "sites": [["Cs", "4i", 0.1409, 0, 0.0653], ["Ba", "4i", 0.1472, 0, 0.5781], ["Rh", "4i", 0.4928, 0, 0.7206], ["O", "4i", 0.0067, 0, 0.3039], ["O", "4i", 0.3525, 0, 0.6426], ["O", "4i", 0.3682, 0, 0.2161]], "relaxed_in": "r²SCAN", "starting_structure": "a calculated one from the Alexandria database"}, "ground_state": {"method": "r²SCAN", "program": "dft", "energy_above_hull_meV_per_atom": 23}, "notes_on_the_results": {"notes": ["By their coarse meshes of k-points, the list's energies can be several meV off.", "Spins are parallel out to 3.83 Å, and opposed in all of the Rh–Rh pairs at 4.10 Å and in all at 4.72 Å. The spins form (1 1 −1) layers 1.7 to 2.0 Å apart, two up and two down. The pairs that O bridges at over 140° are Rh–O–Rh at 4.10 Å (168°), all opposed.", "This is the lowest state found from 13 collinear starts. The list's distances and energies, per Rh, are from rougher runs with fewer k-points, on the structure relaxed from parallel spins. With the two compared states relaxed and with the full k-points, this state lies 18.4 meV per Rh below parallel spins. The list leaves out further states, from −13.4 up.", "Without a U, the gap in r²SCAN of a compound with moments on an open d shell can be several times too narrow.", "The ground state leaves out spin–orbit coupling, which is strong on Rh, and can change or remove the moments, and with them the order and any gap."]}}